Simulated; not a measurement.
{"formula": "ZrRh3Al2", "space_group": "P4/mmm", "property": "Bader charges", "method": {"name": "r²SCAN, with Bader's analysis of the density", "program": "our DFT code", "known_error": "In our tests on over 100 crystals, our DFT code's and VASP's mean charges of an element differed by 0.01 e in the median, and by about 0.3 e at most, in perchlorates, where our DFT code's match a calculation with all the electrons."}, "notes": ["Sites are numbered by element in the order of the structure's list, and are given only where an element's atoms differ by 0.05 e or more.", "A Bader charge is not an oxidation state: in a salt it's usually smaller, and in an alloy it also counts how the atoms share the space.", "Our own script averages the atoms' charges, and gives any maximum of the density on a bond between two like atoms of a non-metal or metalloid to those atoms.", "Electrons between the atoms, as in an electride, count as an atom's unless the density has a maximum there."], "values": {"mean_charges_e": {"Zr": 1.51, "Rh": -1.85, "Al": 2.02}, "charges_of_unlike_sites_e": {"Rh1": -1.99, "Rh2": -1.78}, "mean_basin_volumes_Å3": {"Zr": 13.3, "Rh": 21.3, "Al": 5.3}}, "structure": {"cell": {"a": 2.979, "c": 9.89}, "sites": [["Zr", "1a", 0, 0, 0], ["Rh", "1d", 0.5, 0.5, 0.5], ["Rh", "2h", 0.5, 0.5, 0.1962], ["Al", "2g", 0, 0, 0.3451]], "relaxed_in": "r²SCAN", "starting_structure": "a calculated one from the Alexandria database"}, "ground_state": {"method": "r²SCAN", "program": "our DFT code", "energy_above_hull_meV_per_atom": 52, "magnetic_order": "none"}, "run_times": {"this_property": ["Our DFT code, r²SCAN single point with Bader charges (6 atoms, 972 k-points): 16 s on 4 vCPUs (AMD EPYC)."]}}